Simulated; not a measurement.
{"formula": "Ti10BSb6", "space_group": "P-31m", "property": "optical response and colour of a metal", "method": {"name": "r²SCAN", "program": "dft", "known_error": "In our tests on 21 metals, its reflectance near 633 nm missed the measured one by 4 percentage points in the median, but by 19 to 28 in copper, TiN and AuAl₂, and in an earlier test by 38 in VN."}, "notes": ["The spectrum is that of independent particles, without local fields or spin–orbit coupling. The free electrons' damping isn't calculated, but taken as 0.1 eV. The transitions between bands are smeared by 0.1 eV, and their lifetimes, which would smooth peaks and dips, are left out.", "A reflectance is a flat surface's at normal incidence, and the colour is that of its mirror reflection in daylight. They and ε are means over polarisations. The film is free-standing and has that mean ε, and the sunlight is AM1.5G. The sphere is far smaller than the wavelength, and a value for a range is a mean over photon energy.", "The lowest plasmon is taken as the first energy at which ε₁ rises through zero with an ε₂ under 2, or under 5 if that zero is sharp. The strongest peak of energy loss can lie far higher. Over 8 eV ε₁ often grazes zero, so the plasmon can be many eV wide, and another zero could have counted. Its energy hasn't been tested against measurement."], "structure": {"cell": {"a": 7.998, "c": 5.435}, "sites": [["Ti", "2c", "1/3", "2/3", 0], ["Ti", "2d", "1/3", "2/3", 0.5], ["Ti", "6k", 0.2336, 0, 0.2409], ["B", "1a", 0, 0, 0], ["Sb", "6k", 0.3935, 0, 0.746]], "relaxed_in": "r²SCAN", "starting_structure": "a calculated one from the Alexandria database"}, "values": {"unscreened_plasma_energy_of_free_electrons_eV": 2.19, "least_unscreened_plasma_energy_over_polarisations_eV": 1.72, "polarisation_of_plasmon_and_onset": "along c", "lowest_plasmon_eV": 17.89, "interband_onset_eV": null, "reflectance_percent": {"450 nm": 43, "550 nm": 50, "633 nm": 49, "650 nm": 49}, "permittivity_at_633_nm": {"ε1": 3.6, "ε2": 18}, "interband_ε2": {"0.5 eV": 61, "0.75 eV": 44, "1 eV": 34, "1.25 eV": 28, "1.5 eV": 22, "2 eV": 18, "3 eV": 14, "5 eV": 11}, "colour_CIELAB": {"L*": 76, "a*": -2, "b*": 6, "C*": 6}, "sunlight_absorbed_by_an_opaque_piece_percent": 47, "daylight_through_a_10_nm_film_percent": 26, "width_of_hyperbolic_range_eV": 0.0, "absorption_of_a_small_sphere_in_water_um2_per_um3": {"400 to 700 nm": 15, "700 to 1350 nm": 5.6}, "mean_interband_ε2_from_800_to_2500_nm": 36}, "ground_state": {"method": "r²SCAN", "program": "dft", "energy_above_hull_meV_per_atom": 0, "magnetic_order": "none"}, "notes_on_the_results": {"notes": ["The free electrons' plasma energy is 2.19 eV (1.7 across c and 2.9 along c). The plasmon is given for light polarised along c, where the crystal conducts best. That polarisation's ε₁ first rises through zero at 1.05 eV, but with an ε₂ of 32 that is too damped to count as a plasmon. The lowest zero that is sharp, or has little loss, is the plasmon at 17.89 eV.", "For light polarised along c, the ε₂ of the transitions between bands is already over 1 at 0.3 eV, the lowest energy that is looked at, so no onset is given. A clear window, in which it stays under 1 just above the plasmon, is looked for only where the plasmon lies under 5 eV.", "At 633 nm, depending on the polarisation, it reflects 47% across c and 52% along c, a contrast of 5 points.", "The absorption of a small sphere of it in water has no strong, clear peak between 0.5 and 5 eV, but rises to 42 μm² per μm³ by 5 eV. The sphere's plasmon needs ε₁ near −3.5 and a small ε₂.", "From 2.89 eV to 3.71 eV, ε₁ is negative for one polarisation and positive for another, and that is the widest of several such stretches. But to count as hyperbolic it has to be larger in size than ε₂ in both, and no such range is 0.05 eV wide. Within that stretch it comes nearest at 3.12 eV, where ε is 3.5 + 10i across c and −3.3 + 15i along c."]}, "run_times": {"this_property": ["r²SCAN single point with independent-particle optics (17 atoms, 288 k-points, 247 bands, k·p interpolation between the k-points): 57 s on 16 vCPUs (AMD EPYC)."]}}